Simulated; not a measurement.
{"formula": "BaCaFe4O8", "space_group": "P-31m", "property": "relaxed structure and formation energy", "method": {"name": "r²SCAN+U (U = 2.5 eV on Fe)", "program": "dft", "known_error": "On oxides and halides with a U in our tests, it missed measured formation enthalpies by 0.03 eV per atom and volumes by 1% on average. Its competing phases and elements may have used any of our builds. Put on one zero, their energies agreed within 0.13 meV per atom in nine of ten, but about one magnetic run in fifty ended in another state."}, "notes": ["A learned potential took the relaxation's first steps, and DFT finished it. No distortion of lower symmetry was looked for, except any that an order of spins or orbitals brings, so the crystal may be unstable against one.", "The hull is built from a list of measured and predicted phases of these elements, in the same method. Most of those were relaxed by a learned potential and then loosely by DFT, which in a few left the potential's cell as it was.", "The energies of the metals with a U, and of O₂, F₂ and Cl₂, each have a shift that is fitted to measured formation enthalpies.", "A label such as O1 counts that element's sites, in the structure's order.", "The formation energy is relative to bcc Ba, fcc Ca, Fe's fitted energy and O₂'s fitted energy.", "Our list of phases has no other structure of this formula, so none was compared.", "In our tests on oxides, the gap in r²SCAN with a U missed measured ones by 0.5 eV on average, and was about as often too wide as too narrow.", "r²SCAN+U can choose the wrong magnetic order, or give one to a crystal that really has none."], "structure": {"cell": {"a": 5.421, "c": 7.698}, "sites": [["Ba", "1a", 0, 0, 0], ["Ca", "1b", 0, 0, 0.5], ["Fe", "4h", "1/3", "2/3", 0.2402], ["O", "2c", "1/3", "2/3", 0], ["O", "6k", 0.3319, 0, 0.3029]], "relaxed_in": "r²SCAN+U (U = 2.5 eV on Fe)", "before_relaxation": {"source": "a measured one from the Crystallography Open Database", "space_group": "P-31m", "cell": {"a": 5.407, "c": 7.703}, "sites": [["Ba", "1a", 0, 0, 0], ["Ca", "1b", 0, 0, 0.5], ["Fe", "4h", "1/3", "2/3", 0.2364], ["O", "2c", "1/3", "2/3", 0], ["O", "6k", 0.3297, 0, 0.3092]]}}, "values": {"formation_energy_eV_per_atom": -2.19, "energy_above_hull_meV_per_atom": 0, "band_gap_eV": 3.65, "gap_is_direct": true, "least_direct_gap_eV": 3.65, "density_g_per_cm3": 4.48, "volume_Å3_per_atom": 14.0, "magnetic_order": "antiferromagnetic", "kind_of_order_is_decided_in_this_method": true, "net_moment_μB_per_formula_unit": 0.0, "dimensions_of_bonding": 3, "is_polar": false, "nearest_neighbours_Å": {"Fe–O": 1.85, "Ca–O": 2.35, "Ba–O": 2.95}, "neighbours": {"Ba": "12 O (6 at 2.95 and 6 at 3.13 Å) [BaO₁₂ cuboctahedron]", "Ca": "6 O at 2.35 Å [CaO₆ octahedron, angles 83 to 97°]", "Fe": "4 O (1 at 1.85 and 3 at 1.87 Å) [FeO₄ tetrahedron, angles 105 to 114°]", "O1": "2 Fe at 1.85 Å (180° apart) and 3 Ba at 3.13 Å", "O2": "2 Fe at 1.87 Å (113° apart), 1 Ca at 2.35 Å and 1 Ba at 2.95 Å"}, "shortest_distances_of_other_pairs_Å": {"Fe–Fe": 3.13, "Ba–Fe": 3.64, "Ca–Fe": 3.71, "Ba–Ca": 3.85}, "lowest_mixture_of_other_formulas": [{"formula": "BaFe4O7", "space_group": "P6_3/m", "share_of_atoms": 0.429, "formation_energy_eV_per_atom": -1.986, "structure_is_from": "the Materials Project"}, {"formula": "Ca2Fe2O5", "space_group": "Pnma", "share_of_atoms": 0.321, "formation_energy_eV_per_atom": -2.452, "structure_is_from": "the Materials Project"}, {"formula": "BaFe2O4", "space_group": "Cmc2_1", "share_of_atoms": 0.25, "formation_energy_eV_per_atom": -2.172, "structure_is_from": "the Materials Project"}], "energy_above_that_mixture_meV_per_atom": -8}, "measured": ["Measured at an unlisted temperature: a = 5.407 Å and c = 7.703 Å (Herrmann and Bacmann, Materials Research Bulletin, 1971; COD 1008057). The relaxed volume is 0.5% larger. In the measured cell, the relaxed fractional coordinates put every atom within 0.05 Å of its measured place.", "Measured: volume 13.93 Å³/atom (diffraction)."], "notes_on_the_results": {"notes": ["Through its 12 O, Ba shares faces with 2 Ca, and edges with 6 Ba and 12 Fe. Through its 6 O, Ca shares faces with 2 Ba, and corners with 12 Fe. Through its 4 O, Fe shares edges with 3 Ba, and corners with 3 Ca and 4 Fe (Fe–O–Fe 113 to 180°).", "The relaxed crystal is itself among the listed phases, one from the Materials Project, and the Materials Project or the COD lists a sample in its space group.", "Occupations of the d shells' natural orbitals, out of 1 for each spin, with U = 2.5 eV on Fe: Fe, majority 0.99 × 5 and minority 0.23, 0.22 × 2, 0.14 × 2.", "The band gap is direct, at M. The conduction bands are as low at L, to within 0.01 eV."]}, "run_times": {"relaxation_and_ground_state": ["r²SCAN+U single point, 10 runs (14 atoms): from 6 s (48 k-points, light settings) to 15 s (100 k-points, spin-polarised, light settings) on 4 vCPUs (AMD EPYC), summing to 1.7 min.", "r²SCAN+U single point, 14 runs (spin-polarised): from 8 s (28 atoms, 50 k-points, light settings) to 11 s (28 atoms, 24 k-points, light settings) on 16 vCPUs (AMD EPYC), summing to 2.1 min.", "r²SCAN+U relaxation, 2 runs (14 atoms, 48 k-points, spin-polarised, 5 steps): 8 to 9 s each on 16 vCPUs (AMD EPYC).", "r²SCAN+U single point with band energies, 3 runs (14 atoms, 245 k-points, spin-polarised): from 11 s (bands at 19 k-points) to 20 s (bands at 77 k-points) on 16 vCPUs (AMD EPYC), summing to 49 s.", "Together these used 59 vCPU-minutes."]}}